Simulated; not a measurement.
{"formula": "RbCrSe2", "space_group": "R3m", "property": "phonon spectrum", "method": {"name": "harmonic phonons by finite displacements in r²SCAN", "program": "The DFT code for the forces and phonopy 4.13 for the interpolation, with our own scripts for the force constants and sums", "known_error": "In our tests of r²SCAN on magnetic insulators, mostly with a U, the highest optical frequency at Γ, without any longitudinal shift, was typically 1% from the measured one and at worst 35% (17 crystals), and the entropy, which lacks the spins' part, up to 22% too low (4)."}, "notes": ["The force constants are from frozen waves at 8 distinct wavevectors, on a superlattice that is at least 15 Å across.", "The LO–TO splitting is from Born charges and ε∞ found by perturbation theory with PBEsol+U, on the crystal as relaxed in PBEsol+U, with a U of 2.8 eV on Cr, so the longitudinal modes and the highest frequency are less sure than the rest.", "The optical frequencies at Γ are without the shift of the longitudinal modes.", "The sums over the modes are given whether or not the crystal survives to each temperature, and leave out anharmonicity, thermal expansion and the spins' part.", "An instability between the calculated wavevectors could be missed, as could a weak one to a uniform strain.", "The Debye temperature is that of a Debye spectrum with the same mean frequency, and can lie far from the usual one, which rests on the sound waves.", "The dispersion's lines are in the reciprocal axes of the conventional cell, and run from Γ up to the wave that doubles the primitive cell. A point with * is interpolated, which is least sure for the lowest branches, and can make a real mode imaginary. At ζ = 0 the longitudinal modes have their shift for that direction.", "Wavevectors q are in the reciprocal axes of the conventional cell.", "The remaining notes are on the crystal's structure and ground state.", "r²SCAN can choose the wrong magnetic order, or give one to a crystal that really has none."], "caution": "The crystal's structure or ground state is in some doubt; see the notes after the results.", "structure": {"cell": {"a": 3.85, "c": 23.262}, "sites": [["Rb", "3a", 0, 0, 0], ["Cr", "3a", 0, 0, 0.1682], ["Se", "3a", 0, 0, 0.5586], ["Se", "3a", 0, 0, 0.7773]], "relaxed_in": "r²SCAN", "starting_structure": "a calculated one from the Materials Project"}, "values": {"has_imaginary_modes": false, "highest_frequency_cm-1": 273, "optical_frequencies_at_gamma_cm-1": [75, 75, 119, 144, 144, 184, 229, 229, 268], "highest_longitudinal_frequency_at_gamma_cm-1": 270, "frequencies_at_zone_boundary_cm-1": {"q = (0, 0, 3/2)": [40, 40, 60, 60, 78, 106, 146, 146, 194, 229, 229, 273], "q = (0, 1/2, 1)": [64, 79, 94, 118, 118, 138, 148, 158, 176, 215, 218, 260], "q = (1/2, 0, 1/2)": [65, 78, 91, 114, 123, 140, 142, 161, 174, 215, 218, 262]}, "dispersion_cm-1": {"(ζ, 0, 0)": {"ζ = 0": [0, 0, 0, 75, 77, 119, 144, 144, 184, 229, 249, 268], "ζ = 3/8*": [61, 79, 93, 104, 107, 138, 143, 164, 174, 216, 221, 262], "ζ = 3/4": [60, 61, 81, 82, 99, 119, 147, 162, 176, 220, 234, 262], "ζ = 9/8*": [43, 45, 70, 70, 76, 108, 146, 154, 185, 226, 244, 262], "ζ = 3/2": [64, 79, 94, 118, 118, 138, 148, 158, 176, 215, 218, 260]}, "(ζ, ζ, 0)": {"ζ = 0": [0, 0, 0, 75, 77, 119, 144, 144, 184, 229, 249, 268], "ζ = 1/6*": [60, 71, 83, 95, 103, 118, 149, 163, 174, 219, 239, 253], "ζ = 1/4": [74, 81, 88, 107, 129, 144, 153, 156, 170, 217, 229, 243], "ζ = 1/3*": [79, 80, 87, 119, 145, 149, 151, 153, 167, 214, 233, 234], "ζ = 1/2": [64, 79, 94, 118, 118, 138, 148, 158, 176, 215, 218, 260]}, "(0, 0, ζ)": {"ζ = 0": [0, 0, 0, 75, 75, 143, 144, 144, 184, 229, 229, 270], "ζ = 3/8*": [12, 12, 24, 74, 74, 139, 144, 144, 186, 229, 229, 271], "ζ = 3/4*": [24, 24, 46, 70, 70, 128, 145, 145, 190, 229, 229, 272], "ζ = 9/8*": [35, 35, 64, 64, 67, 115, 146, 146, 193, 229, 229, 272], "ζ = 3/2": [40, 40, 60, 60, 78, 106, 146, 146, 194, 229, 229, 273]}}, "density_of_states": {"bin_width_cm-1": 20, "percent_of_modes": [0, 1, 4, 15, 11, 10, 5, 17, 12, 1, 8, 8, 7, 2]}, "mean_frequency_cm-1": 145, "mean_frequency_by_element_cm-1": {"Rb": 84, "Cr": 210, "Se": 143}, "debye_temperature_of_the_mean_frequency_K": 279, "widest_gap_cm-1": 20, "branch_groups": [{"branches": 9, "range_cm-1": [0, 194], "kinetic_energy_percent": {"Se": 60, "Rb": 33}}, {"branches": 3, "range_cm-1": [214, 273], "kinetic_energy_percent": {"Cr": 81, "Se": 19}}], "zero_point_energy_meV_per_atom": 27.0, "vibrational_free_energy_meV_per_atom": {"50 K": 26, "100 K": 22, "200 K": 0, "298 K": -34, "600 K": -179, "1000 K": -431}, "vibrational_entropy_J_per_K_mol_atoms": {"50 K": 4.5, "100 K": 13.7, "200 K": 27.8, "298 K": 37.0, "600 K": 54.0, "1000 K": 66.7}, "isochoric_heat_capacity_J_per_K_mol_atoms": {"50 K": 8.9, "100 K": 17.4, "200 K": 22.5, "298 K": 23.8, "600 K": 24.6, "1000 K": 24.8}, "isochoric_specific_heat_at_298_K_J_per_g_K": 0.322, "mean_on_site_force_constant_N_per_m": {"Rb": 39, "Cr": 144, "Se": 105}, "rms_displacement_along_one_axis_at_298_K_Å": {"Rb": 0.124, "Cr": 0.083, "Se": 0.089}, "rms_displacement_along_one_axis_at_0_K_Å": {"Rb": 0.05, "Cr": 0.043, "Se": 0.042}, "rms_displacement_by_axis_at_298_K_Å": {"Rb": {"c": 0.116, "perpendicular to c": 0.128}, "Cr": {"c": 0.088, "perpendicular to c": 0.081}, "Se": {"c": 0.089, "perpendicular to c": 0.089}}}, "ground_state": {"method": "r²SCAN", "program": "dft", "energy_above_hull_meV_per_atom": 0, "magnetic_order": "ferromagnetic", "kind_of_order_is_decided_in_this_method": false}, "notes_on_the_results": {"notes": ["The zone's boundary is listed only where a wave doubles the cell. The softest mode there has 72% of its kinetic energy on Se and 27% on Cr, and moves the atoms mostly perpendicular to c.", "The forces are those of its calculated ferromagnetic order at 0 K.", "The remaining notes are on the crystal's structure and ground state.", "The magnetic order is undecided, since the lowest states are too close to rank with confidence.", "The gap depends on the order: in r²SCAN and on the same k-points, another state, with opposed spins and no net moment, has a gap that is 0.14 eV wider.", "Without a U, the gap in r²SCAN of a compound with moments on an open d shell can be several times too narrow."]}, "run_times": {"this_property": ["r²SCAN single point, 9 runs (4 atoms, 256 k-points, spin-polarised): 14 to 41 s each on 4 vCPUs (Intel Xeon), summing to 4.7 min.", "r²SCAN single point, 48 runs (spin-polarised): from 18 s (8 atoms, 128 k-points) to 78 s (16 atoms, 64 k-points) on 16 vCPUs, summing to 31 min.", "PBEsol+U single point, 2 runs (4 atoms, spin-polarised): 7 s (100 k-points) and 11 s (400 k-points) on 4 vCPUs (Intel Xeon).", "PBEsol+U relaxation (4 atoms, 242 k-points, spin-polarised, 5 steps): 18 s on 4 vCPUs (Intel Xeon).", "PBEsol+U single point with band energies, 3 runs (4 atoms, 400 k-points, spin-polarised): from 10 s (bands at 38 k-points) to 21 s (bands at 151 k-points) on 4 vCPUs (Intel Xeon), summing to 46 s.", "PBEsol+U DFPT permittivity and Born charges with their ground state (4 atoms, 256 k-points, further k-points of its own for the field's response, spin-polarised): 85 s on 4 vCPUs (Intel Xeon).", "phonopy, phonon spectrum and thermal properties from given force constants (4 atoms): 3 s on 4 vCPUs (AMD EPYC).", "phonopy, phonon density of states from given force constants (4 atoms): 3 s on 4 vCPUs (AMD EPYC).", "phonopy, phonon dispersion from given force constants (4 atoms): 3 s on 4 vCPUs (AMD EPYC).", "Together these used 8.8 vCPU-hours."]}}